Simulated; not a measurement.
{"formula": "NaCaInBr6", "space_group": "P-31c", "property": "relaxed structure and formation energy", "method": {"name": "r²SCAN+rVV10", "program": "dft"}, "notes": ["A learned potential took the relaxation's first steps, and DFT finished it. No distortion of lower symmetry was looked for, except any that an order of spins or orbitals brings, so the crystal may be unstable against one.", "The hull is built from a list of measured and predicted phases of these elements, in the same method. Most of those were relaxed by a learned potential and then loosely by DFT, which in a few left the potential's cell as it was.", "The formation energy is relative to bcc Na, fcc Ca, fcc In and solid Br₂.", "Our list of phases has no other structure of this formula, so none was compared.", "The gap of a halide in r²SCAN+rVV10 is typically 25 to 35% too narrow, by our tests."], "structure": {"cell": {"a": 7.073, "c": 12.761}, "sites": [["Na", "2b", 0, 0, 0], ["Ca", "2c", "1/3", "2/3", 0.25], ["In", "2d", "2/3", "1/3", 0.25], ["Br", "12i", 0.0202, 0.3607, 0.6272]], "relaxed_in": "r²SCAN+rVV10", "before_relaxation": {"source": "a calculated one from the Alexandria database", "space_group": "P-31c", "cell": {"a": 7.222, "c": 13.225}, "sites": [["Na", "2b", 0, 0, 0], ["Ca", "2c", "1/3", "2/3", 0.25], ["In", "2d", "2/3", "1/3", 0.25], ["Br", "12i", 0.0198, 0.3645, 0.6304]]}}, "values": {"formation_energy_eV_per_atom": -1.6, "energy_above_hull_meV_per_atom": 14, "cohesive_energy_eV_per_atom": 3.25, "band_gap_eV": 3.11, "gap_is_direct": true, "least_direct_gap_eV": 3.11, "density_g_per_cm3": 3.95, "volume_Å3_per_atom": 30.72, "magnetic_order": "none", "dimensions_of_bonding": 3, "is_polar": false, "nearest_neighbours_Å": {"In–Br": 2.69, "Ca–Br": 2.87, "Na–Br": 2.97}, "neighbours": {"Na": "6 Br at 2.97 Å [NaBr₆ octahedron]", "Ca": "6 Br at 2.87 Å [CaBr₆ octahedron, angles 82 to 93°]", "In": "6 Br at 2.69 Å [InBr₆ octahedron]", "Br": "1 In at 2.69 Å, 1 Ca at 2.87 Å and 1 Na at 2.97 Å"}, "lowest_mixture_of_other_formulas": [{"formula": "InBr3", "space_group": "C2/m", "share_of_atoms": 0.444, "formation_energy_eV_per_atom": -1.007, "structure_is_from": "the Materials Project"}, {"formula": "CaBr2", "space_group": "R-3m", "share_of_atoms": 0.333, "formation_energy_eV_per_atom": -2.298, "structure_is_from": "Alexandria"}, {"formula": "NaBr", "space_group": "Fm-3m", "share_of_atoms": 0.222, "formation_energy_eV_per_atom": -1.8, "structure_is_from": "the Materials Project"}], "energy_above_that_mixture_meV_per_atom": 14}, "notes_on_the_results": {"notes": ["Through its 6 Br, Na shares corners with 6 Ca and 6 In. Through its 6 Br, Ca shares edges with 3 In, and corners with 6 Na. Through its 6 Br, In shares edges with 3 Ca, and corners with 6 Na.", "The CaBr₂ in the mixture lies 7 meV per atom below a measured form, which is in space group Pnnm (COD 4031227).", "No moments survive from a start with parallel spins.", "The band gap is direct, at Γ."], "on_the_method": {"known_error": "On compounds with a large volume per atom in our tests, it missed measured formation enthalpies by 0.06 eV per atom and volumes by 1.7% on average. Its competing phases and elements may have used any of our builds. Put on one zero, their energies agreed within 0.13 meV per atom in nine of ten, but about one magnetic run in fifty ended in another state."}}, "run_times": {"relaxation_and_ground_state": ["The learned potential PET-MAD, first guess at the structure, which DFT may not use (18 atoms): 14 s on 4 vCPUs (Intel Xeon).", "r²SCAN+rVV10 single point, 2 runs (18 atoms): 17 s (75 k-points) and 24 s (32 k-points, spin-polarised) on 4 vCPUs (Intel Xeon).", "r²SCAN+rVV10 relaxation (18 atoms, 32 k-points, 5 steps): 12 s on 16 vCPUs (Intel Xeon).", "r²SCAN+rVV10 single point with band energies (18 atoms, 32 k-points, bands at 24 k-points): 9 s on 16 vCPUs (Intel Xeon).", "r²SCAN+rVV10 single point with band energies (18 atoms, 32 k-points, bands at 4 k-points): 14 s on 4 vCPUs (Intel Xeon).", "Together these used 10 vCPU-minutes."]}}